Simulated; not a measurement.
{"subject": "A step of wet etching: the Si–O bond of Si(OH)₂–O in the ring Si(OH)₂O(SiH₂O)₄, attacked in water by H₂F₃⁻, with 3 further water molecules", "context": "The cluster is a free molecule that stands for one site of SiO₂, with no lattice to hold it. The etchant is met in concentrated HF. Clusters and etchants are crossed systematically, so this needn't be a workable etch, and one step's rate isn't a film's etch rate.", "cluster_smiles": "O[Si:1]1(O)O[SiH2]O[SiH2]O[SiH2]O[SiH2][O:2]1", "etchant_smiles": "[F-:3].F.F", "numbered_atoms": "1 is the centre, 2 leaves it, and 3 or an atom like it attacks. Protons on N, O, S and halogens are free to move, so the names are of the starting forms.", "total_charge": -1, "method": {"search": "A learned potential (OrbMol-v2), with a correction for the solvent that we fitted to DFT, searched at random for the complexes, intermediates and saddles, with protons passing directly or by way of the other molecules. It kept only paths on which the named etchant breaks the named bond, though a water may bind the centre too, and which leave the cluster's other bonds whole. So an attack by another of the molecules, on another bond or on a capping group may be faster. Most of that search ran on a quicker network that we taught to copy the potential, which then refined the lowest. All structures are closed shells, so no path by way of radicals, or of the solid's own electrons and holes, was searched.", "structures_and_vibrations": "B3LYP-D4 in PySCF, in a C-PCM continuum of water with SMD's radii (but at least 2 Å for metals), then converged the lowest candidates, followed each saddle downhill to both its ends by relaxations in short steps, and gave the vibrations, by differences of its forces. Its basis is def2-SVP on H to F, and def2-TZVP on heavier atoms without the main groups' f functions, with diffuse functions on N, chalcogens and halogens. Every structure, vibration and energy here is from DFT or beyond. ", "energies": "Final energies are single points by PySCF, in the def2-TZVPD basis with density fitting, in SMD's continuum of water at 25 °C, with SMD18's radii for Br and I and at least 2 Å for each metal. Elements past Kr have def2's scalar-relativistic core potentials, and there is no other relativity, no spin–orbit coupling and no counterpoise correction. The second continuum is C-PCM, with 1.2 times the van der Waals radii (1.32 Å for H, and at least 2.4 Å for metals) and no surface tensions. The values in a vacuum are on the same structures. There most ions with two or more negative charges don't bind their last electrons, which only the basis holds in. CCSD(T) is a composite estimate of its basis limit in a vacuum, with ωB97M-V's solvation energy added: Hartree–Fock in quadruple zeta, MP2's correlation extrapolated from triple and quadruple zeta (both by PySCF), and Psi4's DLPNO-CCSD(T) less its local MP2 in triple zeta, with its normal cut-offs, but for a tight one on pairs and looser ones on triples. The bases are jun-cc-pV(n+d)Z for H, B to F and Al to Cl, cc-pwCVnZ for the d block, and aug-cc-pwCVnZ less its highest diffuse shell for the heavier p block, with core potentials from Cu on. The d block's outer cores and the heavier p block's d shells are correlated, and other cores are frozen. On 14 small reactions of ours, the local approximation was 0.014 eV (0.6% of their mean size) from canonical CCSD(T) on average, and at most 0.04 eV (3%), and bound every complex a little too weakly.", "charges_and_bond_orders": "Charges, Wiberg's bond orders (both in intrinsic atomic orbitals) and frontier levels are ωB97M-V's in SMD. Atoms are numbered by their lines in that point's own structure, and angles are in degrees.", "free_energies": "A free energy adds to each method's energy the zero-point and thermal terms of a rigid rotor and harmonic oscillator, with Grimme's free-rotor entropy for soft modes, at 1 mol/L. Each state is the lowest arrangement that was found for it, with no symmetry number or entropy of conformers, so values are for one bond. Changes of conformer and of hydrogen bonds, the moves of protons away from an intermediate's centre or within the reactants' and products' complexes, and a metal's uptake of water are all taken to be fast.", "barriers_and_rates": "The barrier is the largest rise in free energy along the path, from the separate reactants, their complex, or any intermediate that is reached before that rise's top. B3LYP-D4, with estimated thermal terms, judges which minima off the path are so reached. But where such a minimum seemed deep enough to raise the barrier, and its way in lay within about 30 kJ/mol of that top, ωB97M-V at 25 °C settles it for all methods. Every method's barrier is along the path that is lowest by ωB97M-V, which needn't be its own lowest. Rates are Eyring's, with no tunnelling or recrossing. The continuum is that of pure water at 25 °C at every temperature, which is a rough stand-in for a hot or concentrated bath, and its own entropy is counted in the energy. Bringing molecules together costs a gas's entropy here, so a barrier from the separate reactants probably grows too fast with temperature, by roughly 15 kJ/mol in 100 K, and these rates give no reliable activation energy."}, "known_errors": "These calculations missed their check against measurements, in every method. On 31 measured rates of molecules in water, ωB97M-V's barriers are 13 kJ/mol (17%) off on average, which is over a hundredfold in rate. It orders 49 of 53 clearly different pairs of molecules' rates rightly, but its differences are about as far off as the measured ones are large. Against 19 etch rates of Si, Ge and their compounds, each taken as one site's barrier, it's 27 kJ/mol (30%) off, and orders only 16 of 21 clear pairs rightly, so it doesn't predict selectivities. Its 22 activation energies are 30 kJ/mol (51%) too low on average. No molecule tested an oxidation, fluoride's attack on Si, or any bond of Si or Ge but Si–O, and nothing tested HfO₂, ZrO₂, a low-k film or any III–V compound but AlN. For Si–O bonds, ωB97M-V's barriers are 13 kJ/mol (19%) too high on average for four methylsiloxanes with H₃O⁺ and OH⁻, but 30 (30%) too low against six etch rates of silica. In our own tests, three new searches in place of the one, with an earlier and less thorough way of following them up, moved 102 barriers by 4 kJ/mol (6%) on average, 13 of them by over 10, and by at most 26. Converging and vibrating the structures again in a triple-zeta basis on every atom moved 21 smaller cases' barriers by 1.2 kJ/mol (1.4%) on average, and by at most 4. The forces leave out the grid's response. Adding it, on a finer grid, moved 34 structures' free energies by 0.3 kJ/mol on average (0.4% of a typical barrier), and by at most 3.", "separate_reactants": {"about": "The zero of every level is the cluster alone at 1 mol/L, and the etchant together with its waters at 1 mol/L, each in the continuum.", "cluster": {"centre": "Si2", "centre's_charge": 1.96, "centre's_neighbours": [{"atoms": "Si2–O12", "group": "O(Si), which leaves", "length_ang": 1.628, "bond_order": 0.71, "charge": -1.02, "hydrogen_bonds_accepted": 0}, {"atoms": "Si2–O1", "group": "OH", "length_ang": 1.634, "bond_order": 0.75, "charge": -0.91, "hydrogen_bonds_accepted": 0, "angle_from_the_leaving_atom": 110}, {"atoms": "Si2–O3", "group": "OH", "length_ang": 1.625, "bond_order": 0.77, "charge": -0.91, "hydrogen_bonds_accepted": 0, "angle_from_the_leaving_atom": 111}, {"atoms": "Si2–O4", "group": "O(Si)", "length_ang": 1.622, "bond_order": 0.71, "charge": -1.02, "hydrogen_bonds_accepted": 0, "angle_from_the_leaving_atom": 109}], "highest_filled_eV": -10.848, "lowest_empty_eV": 0.76}, "etchant_with_its_waters": {"molecules": "HF₂⁻ + HF + 3 H₂O", "highest_filled_eV": -11.493}}, "mechanism": "associative: the centre takes a new group, and the bond breaks afterwards", "lowest_path_found": [{"point": "the reactants' complex", "molecules": "Si₅H₁₀O₇ + HF₂⁻ + HF + 3 H₂O", "free_energy_at_25_C_kJ_per_mol": {"ωB97M-V": 6.3, "PBE0-D3(BJ)": 5.5, "r²SCAN-D4": -3.3, "LC-ωPBE-D3(BJ)": 11.2, "ωB97M-V in C-PCM": 11.3}, "energy_without_thermal_terms_by_ωB97M-V_kJ_per_mol": -62.3, "centre": "Si2", "centre's_charge": 1.93, "centre's_neighbours": [{"atoms": "Si2–O12", "group": "O(Si), which leaves", "length_ang": 1.651, "bond_order": 0.67, "charge": -1.01, "hydrogen_bonds_accepted": 1}, {"atoms": "Si2–O1", "group": "OH", "length_ang": 1.619, "bond_order": 0.8, "charge": -0.93, "hydrogen_bonds_accepted": 0, "angle_from_the_leaving_atom": 109}, {"atoms": "Si2–O3", "group": "OH", "length_ang": 1.621, "bond_order": 0.78, "charge": -0.93, "hydrogen_bonds_accepted": 0, "angle_from_the_leaving_atom": 110}, {"atoms": "Si2–O4", "group": "O(Si)", "length_ang": 1.625, "bond_order": 0.71, "charge": -1.01, "hydrogen_bonds_accepted": 0, "angle_from_the_leaving_atom": 108}]}, {"point": "saddle 1", "what": "Between the two ends of its descents, Si2–F15 forms and H31 moves from O16 to F14.", "unstable_mode_per_cm": "130i", "that_mode_mostly_changes": ["Si2–F15"], "free_energy_at_25_C_kJ_per_mol": {"ωB97M-V": 35.8, "PBE0-D3(BJ)": 44.1, "r²SCAN-D4": 29.8, "LC-ωPBE-D3(BJ)": 46.0, "ωB97M-V in C-PCM": 41.9}, "energy_without_thermal_terms_by_ωB97M-V_kJ_per_mol": -39.1, "centre": "Si2", "centre's_charge": 1.9, "centre's_neighbours": [{"atoms": "Si2–O12", "group": "O(Si), which leaves", "length_ang": 1.659, "bond_order": 0.66, "charge": -1.02, "hydrogen_bonds_accepted": 0}, {"atoms": "Si2–O1", "group": "OH", "length_ang": 1.656, "bond_order": 0.72, "charge": -0.88, "hydrogen_bonds_accepted": 1, "angle_from_the_leaving_atom": 99}, {"atoms": "Si2–O3", "group": "OH", "length_ang": 1.645, "bond_order": 0.73, "charge": -0.88, "hydrogen_bonds_accepted": 1, "angle_from_the_leaving_atom": 99}, {"atoms": "Si2–O4", "group": "O(Si)", "length_ang": 1.638, "bond_order": 0.7, "charge": -1.0, "hydrogen_bonds_accepted": 0, "angle_from_the_leaving_atom": 101}, {"atoms": "Si2–F15", "group": "F", "length_ang": 2.277, "bond_order": 0.18, "charge": -0.66, "hydrogen_bonds_accepted": 1, "angle_from_the_leaving_atom": 176}], "other_changing_bonds": [{"atoms": "F14–H31", "length_ang": 1.052, "bond_order": 0.5}, {"atoms": "O16–H31", "length_ang": 1.333, "bond_order": 0.32}]}, {"point": "intermediate 1", "what": "an adduct", "molecules": "Si₅H₁₀O₇F⁻ + 2 HF + 3 H₂O", "free_energy_at_25_C_kJ_per_mol": {"ωB97M-V": 20.9, "PBE0-D3(BJ)": 28.9, "r²SCAN-D4": 14.5, "LC-ωPBE-D3(BJ)": 30.5, "ωB97M-V in C-PCM": 28.2}, "energy_without_thermal_terms_by_ωB97M-V_kJ_per_mol": -56.5, "centre": "Si2", "centre's_charge": 1.89, "centre's_neighbours": [{"atoms": "Si2–O12", "group": "O(Si), which leaves", "length_ang": 1.716, "bond_order": 0.58, "charge": -1.03, "hydrogen_bonds_accepted": 0}, {"atoms": "Si2–O1", "group": "OH", "length_ang": 1.689, "bond_order": 0.67, "charge": -0.88, "hydrogen_bonds_accepted": 1, "angle_from_the_leaving_atom": 91}, {"atoms": "Si2–O3", "group": "OH", "length_ang": 1.676, "bond_order": 0.69, "charge": -0.88, "hydrogen_bonds_accepted": 1, "angle_from_the_leaving_atom": 91}, {"atoms": "Si2–O4", "group": "O(Si)", "length_ang": 1.671, "bond_order": 0.65, "charge": -1.01, "hydrogen_bonds_accepted": 0, "angle_from_the_leaving_atom": 94}, {"atoms": "Si2–F15", "group": "F", "length_ang": 1.812, "bond_order": 0.41, "charge": -0.62, "hydrogen_bonds_accepted": 1, "angle_from_the_leaving_atom": 178}]}, {"point": "saddle 2", "what": "Between the two ends of its descents, Si2–O12 breaks, H30 moves from F15 to F13 and H34 moves from O17 to O12.", "unstable_mode_per_cm": "373i", "that_mode_mostly_changes": ["O17–H34", "O12–H34"], "free_energy_at_25_C_kJ_per_mol": {"ωB97M-V": 36.4, "PBE0-D3(BJ)": 40.9, "r²SCAN-D4": 26.9, "LC-ωPBE-D3(BJ)": 41.7, "ωB97M-V in C-PCM": 44.0}, "energy_without_thermal_terms_by_ωB97M-V_kJ_per_mol": -36.2, "centre": "Si2", "centre's_charge": 1.91, "centre's_neighbours": [{"atoms": "Si2–O12", "group": "OH(Si), which leaves", "length_ang": 1.944, "bond_order": 0.37, "charge": -0.9, "hydrogen_bonds_accepted": 0}, {"atoms": "Si2–O1", "group": "OH", "length_ang": 1.669, "bond_order": 0.7, "charge": -0.89, "hydrogen_bonds_accepted": 1, "angle_from_the_leaving_atom": 87}, {"atoms": "Si2–O3", "group": "OH", "length_ang": 1.653, "bond_order": 0.73, "charge": -0.89, "hydrogen_bonds_accepted": 1, "angle_from_the_leaving_atom": 89}, {"atoms": "Si2–O4", "group": "O(Si)", "length_ang": 1.654, "bond_order": 0.66, "charge": -1.01, "hydrogen_bonds_accepted": 0, "angle_from_the_leaving_atom": 86}, {"atoms": "Si2–F14", "group": "F", "length_ang": 1.682, "bond_order": 0.52, "charge": -0.63, "hydrogen_bonds_accepted": 0, "angle_from_the_leaving_atom": 178}], "other_changing_bonds": [{"atoms": "O12–H34", "length_ang": 1.149, "bond_order": 0.47}, {"atoms": "F13–H30", "length_ang": 1.173, "bond_order": 0.38}, {"atoms": "F15–H30", "length_ang": 1.113, "bond_order": 0.44}, {"atoms": "O17–H34", "length_ang": 1.28, "bond_order": 0.36}]}, {"point": "the products' complex", "molecules": "Si₅H₁₁O₇F + HF₂⁻ + 3 H₂O", "free_energy_at_25_C_kJ_per_mol": {"ωB97M-V": -1.1, "PBE0-D3(BJ)": -0.6, "r²SCAN-D4": -10.7, "LC-ωPBE-D3(BJ)": 7.2, "ωB97M-V in C-PCM": 3.3}, "energy_without_thermal_terms_by_ωB97M-V_kJ_per_mol": -71.8, "centre": "Si2", "centre's_charge": 1.98, "centre's_neighbours": [{"atoms": "Si2–O12", "group": "OH(Si), which leaves", "length_ang": 4.132, "bond_order": 0, "charge": -0.91, "hydrogen_bonds_accepted": 1}, {"atoms": "Si2–O1", "group": "OH", "length_ang": 1.609, "bond_order": 0.81, "charge": -0.93, "hydrogen_bonds_accepted": 0}, {"atoms": "Si2–O3", "group": "OH", "length_ang": 1.621, "bond_order": 0.78, "charge": -0.91, "hydrogen_bonds_accepted": 1}, {"atoms": "Si2–O4", "group": "O(Si)", "length_ang": 1.618, "bond_order": 0.72, "charge": -1.01, "hydrogen_bonds_accepted": 0}, {"atoms": "Si2–F14", "group": "F", "length_ang": 1.614, "bond_order": 0.62, "charge": -0.59, "hydrogen_bonds_accepted": 0}]}], "barrier": {"at_25_C_kJ_per_mol": {"ωB97M-V": 36.4, "PBE0-D3(BJ)": 44.1, "r²SCAN-D4": 33.1, "LC-ωPBE-D3(BJ)": 46.0, "ωB97M-V in C-PCM": 44.0}, "range_over_the_methods_kJ_per_mol": 12.9, "that_range_as_percent_of_ωB97M-V's_barrier": 35, "by_ωB97M-V_it_runs": "from the separate reactants to saddle 2", "its_parts_by_ωB97M-V_kJ_per_mol": {"energy_in_a_vacuum": -75.6, "the_continuum": 39.4, "zero_point_energy": 9.1, "thermal_enthalpy": -3.4, "minus_T_times_entropy": 66.9}, "the_same_rise_by_the_structures'_B3LYP-D4_kJ_per_mol": 47.2}, "rates": [{"celsius": 25, "barrier_by_ωB97M-V_kJ_per_mol": 36.4, "log10_of_the_rate_per_second_with_1_mol_per_L_of_etchant": {"ωB97M-V": 6.4, "PBE0-D3(BJ)": 5.1, "r²SCAN-D4": 7.0, "LC-ωPBE-D3(BJ)": 4.7, "ωB97M-V in C-PCM": 5.1}, "log10_of_the_dilute_rate_constant_from_the_separate_reactants_by_ωB97M-V_L_per_mol_s": 6.4}, {"celsius": 80, "barrier_by_ωB97M-V_kJ_per_mol": 48.6, "log10_of_the_rate_per_second_with_1_mol_per_L_of_etchant": {"ωB97M-V": 5.7, "PBE0-D3(BJ)": 4.6, "r²SCAN-D4": 6.7, "LC-ωPBE-D3(BJ)": 4.3, "ωB97M-V in C-PCM": 4.5}}], "net_reaction": {"about": "That bond's reaction with the neutral reagent, between separate molecules in the continuum with no explicit water, each at 1 mol/L but for water, which is pure. Against eight measured equilibria, ωB97M-V's net reactions are 28 kJ/mol (109%) too favourable for the four in which HF replaces a borate's OH, and 6 (47%) off on average for the rest. Against the NBS tables (Wagman et al., J. Phys. Chem. Ref. Data 11, Suppl. 2, 1982), ωB97M-V in SMD hydrates a lone HF 14 kJ/mol (43%) too weakly, and a water 4 kJ/mol (16%) too strongly, which by itself makes the side with HF too high.", "smiles": "F + O[Si]1(O)O[SiH2]O[SiH2]O[SiH2]O[SiH2]O1 >> O[SiH2]O[SiH2]O[SiH2]O[SiH2]O[Si](O)(O)F", "free_energy_at_25_C_kJ_per_mol": {"ωB97M-V": -9.8, "PBE0-D3(BJ)": -8.6, "r²SCAN-D4": -14.4, "LC-ωPBE-D3(BJ)": -6.9, "CCSD(T)": -6.5, "ωB97M-V in C-PCM": -8.6}, "energy_without_thermal_terms_by_ωB97M-V_kJ_per_mol": -48.4}, "other_saddles_or_held_points": {"about": "These are the structures' own B3LYP-D4 energies, with no thermal terms, above the reactants' complex. None is on the paths above.", "list": [{"between": ["the products' complex", "an adduct"], "is_a_saddle": true, "energy_kJ_per_mol": 38.3, "changing_bonds_ang": ["Si–O 2.25"]}]}, "starts_in_the_search": 9502, "series": ["Si(OH)₂ in a ring of O and SiH₂, in which what changes is the ring's size", "Si(OH)₂–O in the ring Si(OH)₂O(SiH₂O)₄ with each etchant"], "structures_ang": {"the separate cluster": ["O -0.365 1.023 1.931", "Si 0.872 1.494 0.974", "O 1.691 2.681 1.723", "O 1.939 0.295 0.734", "Si 2.271 -1.304 0.605", "O 0.891 -2.122 0.268", "Si -0.700 -2.386 0.527", "O -1.535 -1.003 0.171", "Si -2.364 -0.320 -1.086", "O -1.320 0.528 -2.017", "Si -0.085 1.610 -2.015", "O 0.297 1.988 -0.466", "H -1.011 0.399 1.554", "H 1.243 3.515 1.929", "H 3.207 -1.499 -0.515", "H 2.822 -1.783 1.888", "H -1.144 -3.466 -0.373", "H -0.935 -2.683 1.951", "H -3.366 0.586 -0.496", "H -2.961 -1.382 -1.917", "H -0.524 2.843 -2.692", "H 1.077 0.986 -2.677"], "the reactants' complex": ["O 0.481 1.709 -1.861", "Si -0.164 1.240 -0.453", "O -1.351 0.139 -0.556", "O -0.786 2.573 0.239", "Si -1.917 3.226 1.223", "O -2.606 2.064 2.144", "Si -3.384 0.639 2.338", "O -2.304 -0.525 2.719", "Si -1.386 -1.833 2.376", "O 0.151 -1.368 2.055", "Si 1.227 -0.144 1.942", "O 1.042 0.664 0.517", "F 1.217 -0.002 -3.672", "F 1.875 -2.599 -0.713", "F -0.393 -1.606 -4.132", "O 3.037 -1.072 -2.120", "O 3.625 1.120 -0.645", "O -0.728 -2.256 -1.478", "H 2.374 -0.689 -2.754", "H -1.134 -0.781 -0.894", "H -1.252 4.187 2.123", "H -2.954 3.874 0.394", "H -4.306 0.788 3.479", "H -4.099 0.277 1.097", "H -1.928 -2.542 1.203", "H -1.361 -2.697 3.572", "H 1.005 0.805 3.054", "H 2.588 -0.706 1.953", "H 2.397 -1.913 -1.327", "H 0.329 -0.878 -3.948", "H 3.347 -0.297 -1.580", "H 0.188 -2.431 -1.172", "H 2.768 1.113 -0.175", "H 4.294 1.004 0.047", "H -0.648 -2.130 -2.446", "H 0.756 1.045 -2.549"], "saddle 1": ["O -0.185 1.091 -1.870", "Si -0.280 0.209 -0.471", "O 0.260 0.933 0.903", "O -0.086 -1.414 -0.566", "Si 1.269 -2.342 -0.763", "O 0.658 -3.882 -0.567", "Si -0.776 -4.564 -0.181", "O -1.358 -3.960 1.229", "Si -1.616 -2.670 2.202", "O -2.660 -1.614 1.517", "Si -3.093 -0.724 0.208", "O -1.914 0.323 -0.207", "F 2.133 4.226 -1.477", "F 2.766 1.793 1.770", "F 1.926 0.000 -0.992", "O 3.387 2.019 -0.516", "O -0.734 3.491 1.290", "O -0.213 3.816 -1.334", "H 0.712 1.045 -2.243", "H -1.675 3.467 1.521", "H 2.259 -2.196 0.316", "H 1.816 -2.328 -2.129", "H -0.555 -6.011 0.009", "H -1.771 -4.304 -1.244", "H -2.241 -3.169 3.442", "H -0.332 -1.992 2.474", "H -4.287 0.061 0.579", "H -3.381 -1.646 -0.912", "H 2.955 2.820 -0.894", "H 1.213 1.054 1.081", "H 3.090 1.952 0.782", "H 2.847 1.230 -0.832", "H -0.463 3.801 -0.369", "H -0.447 2.547 1.279", "H -0.317 2.878 -1.623", "H 1.094 4.058 -1.410"], "intermediate 1": ["O -0.038 1.112 -1.875", "Si 0.088 0.202 -0.457", "O 0.452 0.959 0.993", "O 0.028 -1.467 -0.520", "Si 1.165 -2.613 -0.798", "O 0.385 -4.062 -0.687", "Si -1.016 -4.685 -0.111", "O -1.403 -3.996 1.323", "Si -1.660 -2.636 2.202", "O -2.624 -1.592 1.400", "Si -2.819 -0.665 0.048", "O -1.596 0.366 -0.171", "F 1.901 4.398 -1.434", "F 3.016 2.035 1.762", "F 1.861 0.071 -0.806", "O 3.357 2.294 -0.611", "O -0.806 3.356 1.351", "O -0.377 3.751 -1.274", "H 0.795 1.173 -2.365", "H -1.735 3.219 1.591", "H 2.223 -2.596 0.232", "H 1.724 -2.523 -2.161", "H -0.812 -6.128 0.115", "H -2.105 -4.432 -1.077", "H -2.364 -3.040 3.435", "H -0.359 -2.005 2.505", "H -4.055 0.119 0.264", "H -2.988 -1.582 -1.104", "H 2.837 3.066 -0.940", "H 1.389 1.126 1.198", "H 3.200 2.199 0.768", "H 2.856 1.493 -0.889", "H -0.609 3.705 -0.304", "H -0.408 2.449 1.321", "H -0.372 2.803 -1.567", "H 0.868 4.124 -1.358"], "saddle 2": ["O -1.186 -0.296 -1.026", "Si -0.264 1.004 -0.527", "O 1.038 1.546 -1.388", "O -0.525 1.638 0.979", "Si -1.694 2.381 1.838", "O -3.055 1.463 1.843", "Si -3.692 -0.039 1.720", "O -2.549 -1.172 2.026", "Si -1.349 -1.737 2.984", "O -0.036 -0.768 2.869", "Si 1.268 -0.327 1.977", "O 0.898 -0.275 0.363", "F 4.191 -0.989 -1.507", "F -1.302 2.063 -1.320", "F 3.594 1.111 -0.835", "O 0.240 -1.536 -3.270", "O 1.824 -1.956 -1.125", "O 1.283 0.896 -4.053", "H 0.623 -0.721 -3.676", "H 1.949 1.296 -1.101", "H -1.198 2.521 3.221", "H -2.045 3.692 1.257", "H -4.776 -0.153 2.717", "H -4.187 -0.258 0.348", "H -1.014 -3.097 2.516", "H -1.788 -1.721 4.394", "H 1.749 0.971 2.470", "H 2.305 -1.373 2.107", "H -0.997 -1.128 -0.570", "H 3.907 0.095 -1.161", "H 2.757 -1.664 -1.329", "H -0.470 -1.183 -2.700", "H 1.306 -1.873 -1.975", "H 1.346 -1.076 -0.329", "H 1.163 1.240 -3.135", "H 0.686 1.426 -4.602"], "the products' complex": ["O -1.747 -0.130 -0.390", "Si -1.118 1.228 -0.980", "O -0.169 1.033 -2.280", "O -0.263 2.087 0.092", "Si -0.328 3.127 1.360", "O -1.673 2.836 2.244", "Si -2.833 1.787 2.728", "O -2.165 0.374 3.200", "Si -1.061 -0.822 3.057", "O 0.308 -0.212 2.410", "Si 1.871 -0.380 1.944", "O 1.970 -1.100 0.474", "F 0.085 -2.652 -3.197", "F -2.393 2.137 -1.375", "F -0.840 -0.738 -4.037", "O -0.310 -2.311 -0.537", "O 2.460 0.214 -1.729", "O 2.696 -2.007 -3.337", "H -1.211 -0.986 -0.431", "H 1.583 0.577 -1.978", "H 0.873 2.924 2.186", "H -0.416 4.508 0.847", "H -3.526 2.380 3.886", "H -3.755 1.537 1.601", "H -1.605 -1.886 2.192", "H -0.777 -1.332 4.415", "H 2.482 0.963 1.892", "H 2.547 -1.259 2.924", "H -0.442 0.382 -2.986", "H -0.402 -1.680 -3.646", "H 0.545 -1.990 -0.172", "H -0.141 -2.483 -1.491", "H 2.597 -0.551 -2.342", "H 2.167 -0.549 -0.351", "H 1.766 -2.333 -3.291", "H 3.225 -2.691 -2.899"]}, "run_times": ["search by a learned potential (OrbMol-v2) plus a model of solvation (36 atoms): 1,017 s on 32 vCPUs (AMD EPYC).", "convergence of saddles, with the descents to their ends, by B3LYP-D4 in C-PCM water, in PySCF, 4 runs (36 atoms): 1,517 to 7,518 s each on 16 vCPUs (AMD EPYC).", "relaxation of the lowest candidates by B3LYP-D4 in C-PCM water, in PySCF, 5 runs (24 to 36 atoms): 393 to 1,501 s each on 16 vCPUs (AMD EPYC, Intel Xeon).", "vibrations by B3LYP-D4 in C-PCM water, in PySCF, 13 runs (24 to 36 atoms): 524 to 1,810 s each on 32 vCPUs (AMD EPYC, Intel Xeon).", "def2-TZVPD single points in PySCF, in four functionals in SMD water, and in ωB97M-V also in C-PCM and a vacuum, 7 runs (36 atoms): 793 to 1,277 s each on 16 vCPUs (AMD EPYC, Intel Xeon).", "search by a learned potential (OrbMol-v2) plus a model of solvation, 3 runs (14 to 24 atoms): 416 to 430 s each on 16 vCPUs (AMD EPYC, Intel Xeon).", "relaxation of the lowest candidates by B3LYP-D4 in C-PCM water, in PySCF (22 atoms): 421 s on 8 vCPUs (AMD EPYC).", "vibrations by B3LYP-D4 in C-PCM water, in PySCF (22 atoms): 723 s on 16 vCPUs (AMD EPYC).", "relaxation of the lowest candidates by B3LYP-D4 in C-PCM water, in PySCF, 2 runs (2 to 14 atoms): 12 to 109 s each on 4 vCPUs (AMD EPYC).", "vibrations by B3LYP-D4 in C-PCM water, in PySCF, 2 runs (2 to 14 atoms): 7 to 177 s each on 4 vCPUs (AMD EPYC).", "search by a learned potential (OrbMol-v2) plus a model of solvation (2 atoms): 11 s on 4 vCPUs (AMD EPYC).", "def2-TZVPD single points in PySCF, in four functionals in SMD water, and in ωB97M-V also in C-PCM and a vacuum, 3 runs (2 to 22 atoms): 11 to 1,274 s each on 4 vCPUs (AMD EPYC).", "def2-TZVPD single points in PySCF, in four functionals in SMD water, and in ωB97M-V also in C-PCM and a vacuum (24 atoms): 497 s on 8 vCPUs (AMD EPYC)."]}